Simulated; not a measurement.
{"formula": "YSc2MgZn4", "space_group": "R-3m", "property": "optical response and colour of a metal", "method": {"name": "r²SCAN", "program": "dft", "known_error": "In our tests on 21 metals, its reflectance near 633 nm missed the measured one by 4 percentage points in the median, but by 19 to 28 in copper, TiN and AuAl₂, and in an earlier test by 38 in VN."}, "notes": ["The spectrum is that of independent particles, without local fields or spin–orbit coupling. The free electrons' damping isn't calculated, but taken as 0.1 eV. The transitions between bands are smeared by 0.1 eV, and their lifetimes, which would smooth peaks and dips, are left out.", "A reflectance is a flat surface's at normal incidence, and the colour is that of its mirror reflection in daylight. They and ε are means over polarisations. The film is free-standing and has that mean ε, and the sunlight is AM1.5G. The sphere is far smaller than the wavelength, and a value for a range is a mean over photon energy. The dip is the lowest clear local minimum from 390 to 750 nm, and its place is only rough.", "The lowest plasmon is taken as the first energy at which ε₁ rises through zero with an ε₂ under 2, or under 5 if that zero is sharp. The strongest peak of energy loss can lie far higher. Over 8 eV ε₁ often grazes zero, so the plasmon can be many eV wide, and another zero could have counted. Its energy hasn't been tested against measurement."], "values": {"unscreened_plasma_energy_of_free_electrons_eV": 3.78, "least_unscreened_plasma_energy_over_polarisations_eV": 3.57, "polarisation_of_plasmon_and_onset": "along c", "lowest_plasmon_eV": 13.37, "interband_onset_eV": null, "reflectance_percent": {"450 nm": 51, "550 nm": 51, "633 nm": 52, "650 nm": 51}, "permittivity_at_633_nm": {"ε1": 0.89, "ε2": 18}, "dip_in_reflectance": {"wavelength_nm": 410, "reflectance_percent": 48}, "interband_ε2": {"0.5 eV": 83, "0.75 eV": 32, "1 eV": 21, "1.25 eV": 21, "1.5 eV": 17, "2 eV": 18, "3 eV": 13, "5 eV": 7.7}, "colour_CIELAB": {"L*": 77, "a*": 0, "b*": 1, "C*": 1}, "sunlight_absorbed_by_an_opaque_piece_percent": 43, "daylight_through_a_10_nm_film_percent": 27, "width_of_hyperbolic_range_eV": 0.0, "absorption_of_a_small_sphere_in_water_um2_per_um3": {"400 to 700 nm": 17, "700 to 1350 nm": 7.3}, "mean_interband_ε2_from_800_to_2500_nm": 28}, "structure": {"cell": {"a": 4.724, "c": 23.919}, "sites": [["Y", "3a", 0, 0, 0], ["Sc", "6c", 0, 0, 0.2438], ["Mg", "3b", 0, 0, 0.5], ["Zn", "6c", 0, 0, 0.1248], ["Zn", "6c", 0, 0, 0.3808]], "relaxed_in": "r²SCAN", "starting_structure": "a calculated one from the Alexandria database"}, "ground_state": {"method": "r²SCAN", "program": "dft", "energy_above_hull_meV_per_atom": 64, "magnetic_order": "none"}, "notes_on_the_results": {"notes": ["The free electrons' plasma energy is 3.78 eV (3.6 across c and 4.2 along c). The plasmon is given for light polarised along c, where the crystal conducts best. That polarisation's ε₁ first rises through zero at 4.52 eV, but with an ε₂ of 5.0 that is too damped to count as a plasmon. The lowest zero that is sharp, or has little loss, is the plasmon at 13.37 eV.", "Up to 8 eV, the mean ε₂ of the transitions between bands has a local peak of 8.8 at 5.4 eV. For light polarised along c, the ε₂ of the transitions between bands is already over 1 at 0.3 eV, the lowest energy that is looked at, so no onset is given. A clear window, in which it stays under 1 just above the plasmon, is looked for only where the plasmon lies under 5 eV.", "At 633 nm, by axis, ε is 2.5 + 20i across c and −2.3 + 14i along c.", "Between 0.5 and 5 eV, a small sphere of it in water absorbs with its most prominent peak at 4.28 eV, where its cross-section for each volume is 71 μm² per μm³ and ε is −2.3 + 4.9i for the polarisation that absorbs most. The sphere's plasmon needs ε₁ near −3.5 and a small ε₂.", "From 1.52 eV to 2.07 eV, ε₁ is negative for one polarisation and positive for another, and that is the widest of several such stretches. But to count as hyperbolic it has to be larger in size than ε₂ in both, and no such range is 0.05 eV wide. Within that stretch it comes nearest at 1.80 eV, where ε is 4.3 + 17i across c and −4.0 + 15i along c."]}, "run_times": {"this_property": ["r²SCAN single point with independent-particle optics (8 atoms, 500 k-points, 107 bands, k·p interpolation between the k-points): 1.9 min on 4 vCPUs (Intel Xeon)."]}}